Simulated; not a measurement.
{"formula": "ScAuPb", "space_group": "F-43m", "property": "band gap", "method": {"name": "HSE06, without phonons or spin–orbit coupling, but for the values that name the coupling", "program": "dft", "known_error": "In our tests on 27 semiconductors to which it gave under 1 eV, HSE06 missed the measured gap by 0.2 eV on average."}, "notes": ["The change that spin–orbit coupling makes to the gap is from HSE06 made self-consistent with it.", "The gap with the coupling is the one to compare with measurement.", "In our tests on 16 gaps under 4 eV, HSE06 with the coupling was 0.2 eV narrower than measured on average, and it can be 1 eV narrower in an ionic crystal."], "caution": "Some of these results are doubtful; see the notes after them.", "structure": {"cell": {"a": 6.577}, "sites": [["Sc", "4a", 0, 0, 0], ["Au", "4c", 0.25, 0.25, 0.25], ["Pb", "4b", 0.5, 0.5, 0.5]], "relaxed_in": "r²SCAN", "starting_structure": "a calculated one, made by putting other elements into a structure from the Materials Project or the Crystallography Open Database and relaxing it with the learned potential PET-OMat"}, "values": {"band_gap_eV": 0.2, "gap_type": "indirect", "valence_top_at": "Γ", "conduction_bottom_at": "X", "least_direct_gap_eV": 0.54, "least_direct_gap_at": "Γ", "band_gap_with_spin_orbit_eV": 0.07, "least_direct_gap_with_spin_orbit_eV": 0.43}, "ground_state": {"method": "r²SCAN", "program": "dft", "energy_above_hull_meV_per_atom": 0, "band_gap_eV": 0.15, "band_gap_with_spin_orbit_eV": 0.0, "magnetic_order": "none"}, "notes_on_the_results": {"notes": ["In so narrow a gap the coupling may have inverted the bands, which this calculation doesn't check.", "The remaining notes are on the crystal's structure and ground state.", "Spin–orbit coupling takes the ground state's density of states at the Fermi level from 0.00 to 0.03 per eV per atom."]}, "run_times": {"this_property": ["HSE06 single point (3 atoms, 6×6×6 k-mesh): 7 s on 16 vCPUs (Intel Xeon).", "HSE06 single point with band energies (3 atoms, 6×6×6 k-mesh, bands at 2 k-points): 16 s on 16 vCPUs (AMD EPYC).", "HSE06+SOC single point (3 atoms, 6×6×6 k-mesh): 33 s on 16 vCPUs (AMD EPYC).", "HSE06+SOC single point with band energies (3 atoms, 6×6×6 k-mesh, bands at 2 k-points): 67 s on 16 vCPUs (Intel Xeon).", "Together these used 33 vCPU-minutes."]}}